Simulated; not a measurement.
{"formula": "ZnAl2O4", "space_group": "Fd-3m", "property": "relaxed structure and ground state", "method": {"name": "HSEsol", "program": "dft", "in_general": "The crystal is relaxed with density functional theory in a plane-wave PAW code, using HSEsol, a hybrid of PBEsol with a quarter of exact exchange at short range, with spin. DFT starts from a learned potential's guess (PET-MAD or PET-OMat) where that lies near the starting structure, and from the starting structure too where the guess goes far. A few collinear magnetic orders are tried wherever a moment survives, and the relaxation keeps the starting symmetry unless such an order lowers it. All this is at 0 K, for perfectly ordered crystals, without zero-point energy, spin–orbit coupling, a Hubbard U or long-range dispersion forces. Here r²SCAN relaxes each crystal first and searches its magnetic orders. HSEsol then relaxes it again on a coarser k-mesh, and its energy is corrected to the usual mesh by the change that r²SCAN shows between the two. In HSE06, where we tested it, that leaves an error of about 2 meV per atom in an insulator, and up to 20 in a metal. Where both functionals give a crystal no moments and a gap of over 0.15 eV, and r²SCAN shows that the coarser mesh displaces its structure, that is corrected in the same way.", "caveats": ["HSEsol keeps HSE06's screening length, which HSE06's authors chose partly by its agreement with 13 solids' measured band gaps, and this crystal may have been among them."]}, "structure": {"origin_choice": 2, "cell": {"a": 8.025}, "sites": [["Zn", "8a", 0.125, 0.125, 0.125], ["Al", "16d", 0.5, 0.5, 0.5], ["O", "32e", 0.264, 0.264, 0.264]], "relaxed_in": "HSEsol", "starting_structure": "a measured one from the Crystallography Open Database", "before_relaxation": {"space_group": "Fd-3m", "origin_choice": 2, "cell": {"a": 8.085}, "sites": [["Zn", "8a", 0.125, 0.125, 0.125], ["Al", "16d", 0.5, 0.5, 0.5], ["O", "32e", 0.2644, 0.2644, 0.2644]]}}, "values": {"volume_Å3_per_atom": 9.23, "density_g_per_cm3": 4.71, "formation_energy_eV_per_atom": -2.858, "band_gap_eV": 6.07, "least_direct_gap_eV": 6.07, "magnetic_order": "none"}, "measured": ["Measured at an unlisted temperature: a = 8.085 Å (Popovic et al., American Mineralogist, 2009; COD 9013642). The relaxed volume is 2.2% smaller. In the measured cell, the relaxed fractional coordinates put every atom within 0.01 Å of its measured place."], "notes_on_the_results": {"notes": ["Relaxed ZnAl₂O₄: space group Fd-3m, 14 atoms in the primitive cell, 9.23 Å³ per atom, 4.71 g/cm³", "Neighbours: Zn has 4 O at 1.93 Å [ZnO₄ tetrahedron]. Al has 6 O at 1.90 Å [AlO₆ octahedron, angles 83 to 97°]. O has 3 Al at 1.90 Å and 1 Zn at 1.93 Å. The shortest Al–Al distance is 2.84 Å, Zn–Al 3.33 Å and Zn–Zn 3.47 Å.", "Formation energy: −2.858 eV per atom, from hcp Zn (space group P6_3/mmc), fcc Al (space group Fm-3m) and O₂ molecules.", "Magnetism: no moments.", "r²SCAN had relaxed the crystal to 9.42 Å³ per atom.", "Band gap (HSEsol): 6.07 eV, direct, at Γ. On this structure r²SCAN's gap is 4.92 eV, and direct."]}, "run_times": {"this_calculation": ["r²SCAN single point, 4 runs (14 atoms): from 1 s (3×3×3 k-mesh) to 14 s (4×4×4 k-mesh, spin-polarised) on 4 vCPUs (Intel Xeon), summing to 29 s.", "r²SCAN relaxation (14 atoms, 4×4×4 k-mesh, 4 steps): 17 s on 4 vCPUs (Intel Xeon).", "HSEsol relaxation (14 atoms, 3×3×3 k-mesh, 4 steps): 19 s on 16 vCPUs (Intel Xeon).", "r²SCAN single point with band energies, 3 runs (14 atoms, 4×4×4 k-mesh): from 4 s (bands at 32 k-points) to 4 s (bands at 8 k-points) on 4 vCPUs (AMD EPYC), summing to 12 s.", "HSEsol single point (14 atoms, 4×4×4 k-mesh): 22 s on 16 vCPUs (AMD EPYC).", "Together these used 15 vCPU-minutes."]}}